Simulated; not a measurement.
{"formula": "LiTa3O8", "space_group": "C2/c", "property": "vacancy", "of": {"defect": "Ta vacancy", "site": ["Ta", "8f", 0.2406, 0.0868, 0.7463], "charge": 0}, "method": {"name": "r²SCAN supercell, relaxed in a fixed cell", "program": "dft", "known_error": "In 25 pure metals the vacancy's energy was 0.3 eV from the measured one on average and up to 1.1 eV off, and five vacancies other than O's in compounds with a gap were 0.2 to 1.1 eV too low; no alloy or metallic compound was checked, and of magnetic compounds only two oxides, whose O vacancies were 0.3 and 0.9 eV too high."}, "notes": ["It is in a supercell of 96 atoms that repeats every 10.1 Å.", "In the compound the chemical potential of Ta is at most its element's, and wherever it is lower, the vacancy costs less by as much.", "Only the neutral defect was calculated, though in a crystal with a gap a charged one may cost less.", "An element's sites are numbered in the order in which the structure lists them.", "The values leave out spin–orbit coupling.", "The remaining notes are on the crystal's structure and ground state.", "In a wide-gap oxide of Ti, V, Nb, Ta, Mo or W, the gap in r²SCAN is typically 0 to 15% below the measured edge of absorption, by our tests."], "structure": {"cell": {"a": 9.429, "b": 11.565, "c": 5.045, "beta": 90.95}, "sites": [["Li", "4e", 0, 0.1571, 0.25], ["Ta", "4e", 0, 0.6692, 0.25], ["Ta", "8f", 0.2406, 0.0868, 0.7463], ["O", "8f", 0.1167, 0.197, 0.6048], ["O", "8f", 0.1166, 0.3219, 0.0754], ["O", "8f", 0.1325, 0.4365, 0.5817], ["O", "8f", 0.1461, 0.0491, 0.0639]], "relaxed_in": "r²SCAN", "starting_structure": "a calculated one from the Materials Project"}, "values": {"formation_energy_with_its_atom_put_in_its_element_eV": 14.47, "the_same_with_no_atom_moved_eV": 19.83, "element_as": "bcc Ta (space group Im-3m)", "change_of_net_moment_muB": 1.0}, "ground_state": {"method": "r²SCAN", "program": "dft", "energy_above_hull_meV_per_atom": 0, "magnetic_order": "none"}, "notes_on_the_results": {"notes": ["Of the sites that DFT relaxed, the cheapest is Ta2.", "Relaxing moves the nearest atoms: 5 O by between 1.28 Å inwards and 0.27 Å outwards. That counts only the distance from the site, and the whole move is up to 1.86 Å. The distances that shorten by 0.4 Å or more, to under 3.6 Å, are 1 O–O from 2.79 to 1.34 Å, 1 O–O from 2.97 to 1.35 Å, 1 O–Ta from 4.11 to 3.18 Å, 1 O–Ta from 3.73 to 3.18 Å, 1 O–Ta from 4.77 to 3.54 Å, 1 Li–O from 4.00 to 3.13 Å and 3 more, which may include new bonds.", "The crystal's gap in r²SCAN is 3.93 eV, and the vacancy leaves 1.0 electrons in it, about 0.3 eV above the valence band, and 1.0 empty states in it, about 2.1 eV above the valence band.", "A learned potential (PET-OMat) gave DFT its first guess. It also pushed the atoms around this vacancy to look for other minima, and the lowest that it reached in that way led DFT to the form that counts. Such a search can miss a still lower one. Six further starting structures for DFT, on one of the sites, had a new bond or two between the vacancy's anions. Those gave no clearly lower form. Also relaxed: Ta2 from its first guess, 0.06 eV higher (its largest move is O's 1.81 Å, its shortest new contact is O–O at 1.33 Å and its highest filled level lies about 0.4 eV above the valence band); Ta2 from a starting structure with bonded anions, 0.23 eV higher (its largest move is O's 1.85 Å and its shortest new contact is O–O at 1.30 Å); Ta2 from a starting structure with bonded anions, 0.58 eV higher (its largest move is O's 1.71 Å, its shortest new contact is O–O at 1.33 Å and its highest filled level lies about 0.5 eV above the valence band); Ta2 from a starting structure with bonded anions, 1.65 eV higher; Ta2 from a starting structure with bonded anions, 1.79 eV higher; Ta2 from the undistorted crystal, 2.62 eV higher; Ta2 from a starting structure with bonded anions, 2.89 eV higher. A further site was relaxed only with that potential, which puts Ta1 higher, though it can misrank them."]}, "run_times": {"this_property": ["The learned potential PET-OMat, relaxations of a supercell with a vacancy (95 atoms, 2 defect positions): 2.6 min on 16 vCPUs (Intel Xeon).", "r²SCAN relaxation in a fixed cell, 19 runs (6 k-points): from 59 s (96 atoms, 7 steps) to 2.7 min (95 atoms, spin-polarised, 11 steps) on 16 vCPUs, summing to 34 min.", "r²SCAN single point, 23 runs: from 18 s (24 atoms, 64 k-points) to 1.9 min (95 atoms, 6 k-points, spin-polarised) on 16 vCPUs (AMD EPYC), summing to 21 min.", "r²SCAN single point (24 atoms, 24 k-points): 11 s on 4 vCPUs (AMD EPYC).", "Together these used 15 vCPU-hours.", "Its runs, timed or not, include those on the perfect crystal, but not any shared ones behind its element's energy."]}}